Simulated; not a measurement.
{"formula": "CsLaMo2O8", "space_group": "P-3m1", "property": "Bader charges", "method": {"name": "r²SCAN, with Bader's analysis of the density", "program": "our DFT code", "known_error": "In our tests on over 100 crystals, our DFT code's and VASP's mean charges of an element differed by 0.01 e in the median, and by about 0.3 e at most, in perchlorates, where our DFT code's match a calculation with all the electrons."}, "notes": ["Sites are numbered by element in the order of the structure's list, and are given only where an element's atoms differ by 0.05 e or more.", "A Bader charge is not an oxidation state: in a salt it's usually smaller, and in an alloy it also counts how the atoms share the space.", "Our own script averages the atoms' charges, and gives any maximum of the density on a bond between two like atoms of a non-metal or metalloid to those atoms.", "The remaining notes are on the crystal's structure and ground state.", "In a wide-gap oxide of Ti, V, Nb, Ta, Mo or W, the gap in r²SCAN is typically 0 to 15% below the measured edge of absorption, by our tests."], "values": {"mean_charges_e": {"Cs": 0.91, "La": 2.3, "Mo": 2.72, "O": -1.08}, "charges_of_unlike_sites_e": {"O1": -0.96, "O2": -1.12}, "mean_basin_volumes_Å3": {"Cs": 37.2, "La": 19.8, "Mo": 11.7, "O": 20.5}}, "structure": {"cell": {"a": 6.15, "c": 8.357}, "sites": [["Cs", "1a", 0, 0, 0], ["La", "1b", 0, 0, 0.5], ["Mo", "2d", "1/3", "2/3", 0.2497], ["O", "2d", "1/3", "2/3", 0.0437], ["O", "6i", 0.1751, 0.8249, 0.3193]], "relaxed_in": "r²SCAN", "starting_structure": "a calculated one from the Open Quantum Materials Database"}, "ground_state": {"method": "r²SCAN", "program": "our DFT code", "energy_above_hull_meV_per_atom": 45, "magnetic_order": "none"}, "notes_on_the_results": {"notes": ["The basins leave out 11% of the cell, where the density is under 0.001 electrons per bohr³.", "The remaining notes are on the crystal's structure and ground state.", "The crystal lies 45 meV per atom above another structure of this formula, one from our own calculations in space group P4/nnc."]}, "run_times": {"this_property": ["Our DFT code, r²SCAN single point with Bader charges (12 atoms, 144 k-points): 22 s on 4 vCPUs (Intel Xeon)."]}}